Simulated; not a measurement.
{"formula": "PtIn6Bi2", "space_group": "P-62m", "property": "plasma frequency and Fermi velocity", "method": {"name": "r²SCAN+rVV10", "program": "The DFT code and BoltzTraP2 26.3.1", "known_error": "In our tests on 28 metals, its plasma frequencies missed the measured ones by 13% in the median and were mostly too high, most of all in the magnets Fe and FeSn, at 1.7 and 2.6 times the measured."}, "notes": ["BoltzTraP2 interpolated the bands from 528 irreducible k-points. The sums over the Fermi surface are at 300 K, without spin–orbit coupling. The plasma frequency is Drude's, unscreened. All electrons are taken to have one mean free path λ, which isn't calculated. Correlations that make electrons heavier are left out."], "structure": {"cell": {"a": 7.959, "c": 4.278}, "sites": [["Pt", "1a", 0, 0, 0], ["In", "3f", 0.3621, 0, 0], ["In", "3g", 0.766, 0, 0.5], ["Bi", "2d", "1/3", "2/3", 0.5]], "relaxed_in": "r²SCAN+rVV10", "starting_structure": "a calculated one from the Alexandria database"}, "values": {"plasma_frequency_eV": 5.01, "rms_fermi_velocity_1e5_m_per_s": 7.89, "resistivity_times_mean_free_path_1e-16_ohm_m2": 16.2, "lowest_plasma_frequency_eV": 4.43, "highest_plasma_frequency_eV": 5.28, "resistivity_times_mean_free_path_along_best_axis_1e-16_ohm_m2": 14.7, "resistivity_times_mean_free_path_along_worst_axis_1e-16_ohm_m2": 20.5}, "ground_state": {"method": "r²SCAN+rVV10", "program": "dft", "energy_above_hull_meV_per_atom": 73, "magnetic_order": "none"}, "notes_on_the_results": {"notes": ["The plasma frequency is 5.28 eV in the ab plane and 4.43 along c, with a root mean square of 5.01. On their own k-mesh, these sums have 0.40 states per eV and atom at the Fermi level.", "The resistivity times λ is 14.7 × 10⁻¹⁶ Ω m² in the ab plane and 20.5 along c, with a harmonic mean of 16.2."]}, "run_times": {"this_property": ["r²SCAN+rVV10 single point with band energies (9 atoms, 225 k-points, bands at 42 k-points): 35 s on 4 vCPUs (Intel Xeon).", "r²SCAN+rVV10 single point with band energies, 6 runs (9 atoms, 225 k-points): from 14 s (bands at 96 k-points) to 49 s (bands at 320 k-points) on 16 vCPUs (Intel Xeon), summing to 3.4 min.", "BoltzTraP2, band interpolation and Boltzmann transport, 4 runs (9 atoms): from 9 s (7 bands, 228 irreducible k-points) to 10 s (7 bands, 96 irreducible k-points) on 4 vCPUs (Intel Xeon), summing to 38 s.", "Together these used 59 vCPU-minutes."]}}